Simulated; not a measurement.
{"formula": "NpPu2F11", "space_group": "Ibam", "property": "relaxed structure and formation energy", "method": {"name": "r²SCAN+U (U = 1 eV on Np and 1 eV on Pu)", "program": "dft", "known_error": "On 18 oxides and halides of Np and Pu in our tests, each left out of the fit of its elements' energies, it missed measured formation enthalpies by 0.04 eV per atom on average, but, partly against estimated enthalpies, it put some halides 0.05 to 0.27 too low."}, "notes": ["A learned potential took the relaxation's first steps, and DFT finished it. No distortion of lower symmetry was looked for, except any that an order of spins or orbitals brings, so the crystal may be unstable against one.", "The values with spin–orbit coupling rest on a further run, with no atom moved and the spins started along c. All the others leave it out.", "The hull is built from a list of measured and predicted phases of these elements, in the same method. Most of those were relaxed by a learned potential and then loosely by DFT, which in a few left the potential's cell as it was.", "The energies of the metals with a U, and of O₂, F₂ and Cl₂, each have a shift that is fitted to measured formation enthalpies.", "In our tests on halides, partly against estimated enthalpies, the method favoured trivalent Np too much, by up to 0.25 eV per atom, which bears on the energy above the hull.", "The density takes Pu's mass number as 244.", "The states at the Fermi level are averaged over about 0.1 eV.", "A label such as F1 counts that element's sites, in the structure's order.", "The formation energy is relative to Np's fitted energy, Pu's fitted energy and F₂'s fitted energy.", "Our list of phases has no other structure of this formula, so none was compared.", "The moments on neptunium and plutonium are the spins alone, without the orbital moment, which opposes the spin and is usually as large or larger. The real moments on neptunium and plutonium, and their order, may be quite different, or they may vanish.", "Neptunium and plutonium have no stable isotopes, so this crystal is radioactive.", "The formation energy isn't corrected for spin–orbit coupling.", "r²SCAN+U can choose the wrong magnetic order, or give one to a crystal that really has none."], "caution": "Some of these results are doubtful; see the notes after them.", "values": {"formation_energy_eV_per_atom": -3.962, "energy_above_hull_meV_per_atom": 49, "band_gap_eV": 0.0, "states_at_fermi_level_per_eV_per_atom": 0.43, "unenhanced_sommerfeld_coefficient_mJ_per_K2_per_mol_of_atoms": 1.02, "density_g_per_cm3": 6.36, "volume_Å3_per_atom": 17.42, "magnetic_order": "ferromagnetic", "kind_of_order_is_decided_in_this_method": false, "net_moment_μB_per_formula_unit": 12.0, "band_gap_with_spin_orbit_eV": 0.0, "states_at_fermi_level_with_spin_orbit_per_eV_per_atom": 0.48, "dimensions_of_bonding": 3, "is_polar": false, "nearest_neighbours_Å": {"Pu–F": 2.21, "Np–F": 2.28}, "neighbours": {"Np": "8 F at 2.28 Å [NpF₈ square antiprism]", "Pu": "7 F at 2.21 to 2.29 Å", "F1": "2 Pu at 2.26 Å (180° apart)", "F2": "2 Pu at 2.21 and 2.29 Å (160° apart)", "F3": "1 Pu at 2.28 Å and 1 Np at 2.28 Å", "F4": "1 Np at 2.28 Å and 1 Pu at 2.29 Å"}, "lowest_mixture_of_other_formulas": [{"formula": "NpF4", "space_group": "C2/c", "share_of_atoms": 0.357, "formation_energy_eV_per_atom": -3.96, "structure_is_from": "OQMD"}, {"formula": "PuF4", "space_group": "C2/c", "share_of_atoms": 0.357, "formation_energy_eV_per_atom": -3.89, "structure_is_from": "the Materials Project"}, {"formula": "PuF3", "space_group": "P6_3cm", "share_of_atoms": 0.286, "formation_energy_eV_per_atom": -4.229, "structure_is_by_analogy": true}], "energy_above_that_mixture_meV_per_atom": 49}, "structure": {"cell": {"a": 8.351, "b": 10.629, "c": 10.992}, "sites": [["Np", "4a", 0, 0, 0.25], ["Pu", "8j", 0.1425, 0.3188, 0], ["F", "4d", 0.5, 0, 0], ["F", "8j", 0.1275, 0.7164, 0], ["F", "16k", 0.091, 0.17, 0.144], ["F", "16k", 0.2135, 0.0661, 0.3625]], "relaxed_in": "r²SCAN+U (U = 1 eV on Np and 1 eV on Pu)", "before_relaxation": {"source": "a calculated one from the Alexandria database", "space_group": "Ibam", "cell": {"a": 8.383, "b": 10.507, "c": 11.164}, "sites": [["Np", "4a", 0, 0, 0.25], ["Pu", "8j", 0.1465, 0.3187, 0], ["F", "4d", 0.5, 0, 0], ["F", "8j", 0.1289, 0.7159, 0], ["F", "16k", 0.0892, 0.173, 0.144], ["F", "16k", 0.2153, 0.0684, 0.3613]]}}, "notes_on_the_results": {"notes": ["Through its 8 F, Np shares corners with 8 Pu. Through its 7 F, Pu shares corners with 4 Np and 3 Pu.", "The magnetic order is undecided, since the lowest states are too close to rank with confidence.", "Occupations of the f shells' natural orbitals, out of 1 for each spin, with U = 1 eV on Np and 1 eV on Pu: Np, majority 0.99 × 3, 0.09 × 2, 0.06, 0.05 and minority 0.06 × 2, 0.04 × 3, 0.03 × 2; Pu, majority 0.99 × 4, 0.52, 0.08, 0.06 and minority 0.06, 0.05, 0.04, 0.03 × 2, 0.02 × 2. These 5f orbitals are found without spin–orbit coupling, which would mix them, so the real states are combinations of them.", "The electrons with a U may settle in several states, and this is the lowest that a search found in this cell.", "Any gap is under 0.05 eV. Its Fermi level lies about 0.1 eV above a gap of about 1.4 eV, with 2 electrons between them for every 28 atoms.", "The crystal comes out as a metal with its U, which suits insulators: a U favours moments, and an order of charges or orbitals that would open a gap can be missed."]}, "run_times": {"relaxation_and_ground_state": ["The learned potential PET-OMat, first guess at the structure, which DFT may not use (28 atoms): 14 s on 4 vCPUs (AMD EPYC).", "r²SCAN+U single point, 4 runs (28 atoms, spin-polarised): from 1.7 min (16 k-points, light settings) to 6.1 min (3×3×3 k-mesh) on 4 vCPUs (Intel Xeon), summing to 14 min.", "r²SCAN+U single point, 22 runs (spin-polarised): from 48 s (28 atoms, 4×4×4 k-mesh, light settings) to 24 min (56 atoms, 96 k-points) on 16 vCPUs (Intel Xeon), summing to 95 min.", "r²SCAN+U single point (112 atoms, 16 k-points, spin-polarised, light settings): 8.1 min on 32 vCPUs (Intel Xeon).", "r²SCAN+U search for the lowest filling of the orbitals, 2 runs (28 atoms, 2×2×2 k-mesh, spin-polarised, light settings): 1.9 to 7.5 min each on 4 vCPUs (Intel Xeon).", "r²SCAN+U relaxation (28 atoms, 96 k-points, spin-polarised, 7 steps): 8.3 min on 16 vCPUs (Intel Xeon).", "r²SCAN+U single point with band energies, 2 runs (28 atoms, 192 k-points, spin-polarised): 4.0 min (bands at 19 k-points) and 5.3 min (bands at 109 k-points) on 16 vCPUs (Intel Xeon).", "r²SCAN+U single point with density of states (28 atoms, 45 k-points, 360-point k-mesh for the density of states, spin-polarised): 3.6 min on 16 vCPUs (Intel Xeon).", "r²SCAN+U+SOC single point with density of states (28 atoms, 45 k-points, 360-point k-mesh for the density of states): 24 min on 16 vCPUs (Intel Xeon).", "Together these used 44 vCPU-hours."]}}